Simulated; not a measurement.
{"formula": "Rb4LaNp3O12", "space_group": "C2/m", "property": "magnetic ordering temperature, exchange couplings and magnons", "method": {"name": "r²SCAN+U (U = 1 eV on Np) fit to collinear orders' energies, with a classical Monte Carlo", "program": "The DFT code and UppASD 6.0.2", "known_error": "Our tests had too few crystals with such spins to give its error."}, "notes": ["These values belong to the calculated collinear order, which may well not be the real one, and another order would have others.", "The couplings are from the energies of collinear orders, with the relaxed crystal held. 23 runs were made, in cells of up to 80 atoms. The k-meshes have 8 to 16 points.", "The Curie–Weiss temperature is much rougher than an ordering temperature, and can have the wrong sign where couplings compete.", "With a U the couplings and magnons may still be too strong. Classical spins order too low, which can hide that in the temperature.", "An element's sites are numbered as they come in the structure.", "The remaining notes are on the crystal's structure and ground state.", "The ground state's moments on neptunium are the spins alone, without the orbital moments that spin–orbit coupling brings. The real moments on neptunium, and their order, may be quite different, or they may vanish.", "With spin–orbit coupling a gap in r²SCAN+U is usually too narrow, so it needn't be nearer the real one than the gap without.", "r²SCAN+U can choose the wrong magnetic order, or give one to a crystal that really has none.", "With a U, an order of the f orbitals can distort a crystal far more than it really does."], "caution": "The crystal's structure or ground state is in some doubt; see the notes after the results.", "values": {"neel_temperature_K": null}, "structure": {"cell": {"a": 8.72, "b": 12.358, "c": 7.554, "beta": 125.11}, "sites": [["Rb", "2a", 0, 0, 0], ["Rb", "2b", 0, 0.5, 0], ["Rb", "4f", 0.25, 0.25, 0.5], ["La", "2c", 0, 0, 0.5], ["Np", "2d", 0, 0.5, 0.5], ["Np", "4e", 0.25, 0.25, 0], ["O", "4g", 0, 0.25, 0], ["O", "4i", 0.2748, 0, 0.4973], ["O", "8j", 0.1312, 0.3692, 0.7618], ["O", "8j", 0.1362, 0.1359, 0.7718]], "relaxed_in": "r²SCAN+U (U = 1 eV on Np)", "starting_structure": "a calculated one from the Alexandria database"}, "ground_state": {"method": "r²SCAN+U", "program": "dft", "energy_above_hull_meV_per_atom": 10, "magnetic_order": "antiferromagnetic"}, "notes_on_the_results": {"notes": ["Because of the f moments of Np, none of the figures below is given as a value.", "They are fitted to E = −Σ J e·e over pairs of unit vectors, so a positive J favours parallel spins. There are 16 couplings, out to 8.7 Å, which take in those of longer bonds. Of the couplings, 5 are too small to tell from none, and taken as none. The fit has no separate term for 2 bonds within that reach, the shortest at 8.74 Å, so their couplings are either missing or taken in by others. The fit misses the energies by 0.01 meV per spin, where those energies span 6.6 meV per spin. The spins are Np2 1.0 and Np1 2.0 μB, by the orders' net moments. Spin–orbit coupling is left out, and the functional describes the f moments of Np badly, so what follows may be far from the truth.", "The chief couplings in meV, each with the first atom's number of such neighbours and how their spins lie: Np2–Np2 −3.77 (2 at 4.36 Å, opposed), −0.09 (4 at 6.18 Å, parallel), −0.01 (4 at 7.57 Å, opposed), −0.06 (2 at 8.72 Å, parallel), −0.42 (2 at 8.74 Å, parallel); Np2–Np1 +0.52 (2 at 4.37 Å, parallel), +0.09 (2 at 6.17 Å, opposed), +0.04 (2 at 6.17 Å, opposed); Np1–Np1 −0.42 (2 at 8.72 Å, parallel).", "All of one atom's couplings add up to: Np2 +7.06, Np1 +0.74 meV. In such a sum each counts as positive where it favours this order. In the model, parallel spins lie 4.7 meV per spin above this order, with the structure held.", "Cooled in UppASD, the model ends in a spiral or canted state, 0.46 meV per spin below this order. That gain is 15.6% of the cooled state's energy. In that state the Np2–Np1 pairs at 4.37 Å that are parallel in this order have a mean cosine of +0.11, and the Np2–Np2 pairs at 8.74 Å that are parallel in this order have a mean cosine of −0.98.", "In a classical Monte Carlo (UppASD) the cooled state orders at 12 K, against 32 K in mean field. That state isn't the collinear order that was calculated. The Curie–Weiss temperature is −7.0 K for these classical spins.", "With the same couplings, quantum spins that all had one S would have mean-field and Curie–Weiss temperatures (S + 1)/S times as large as these classical ones. But the model's moments differ in size, and if the real spins do too, no such factor holds.", "The remaining notes are on the crystal's structure and ground state.", "The crystal's structure is within 0.1 Å of space group I4/mmm.", "The crystal's relaxation began in space group Im-3m with 20 atoms in the primitive cell, and didn't keep that symmetry.", "The ground state's band edges weren't searched for again with spin–orbit coupling, so its gap with that may be too wide."]}, "run_times": {"this_property": ["r²SCAN+U single point, 17 runs (spin-polarised): from 1.7 min to 11 min (both of those: 40 atoms, 16 k-points) on 16 vCPUs (Intel Xeon), summing to 81 min.", "r²SCAN+U single point, 6 runs (80 atoms, 8 k-points, spin-polarised): 8.0 to 16 min each on 32 vCPUs, summing to 75 min.", "UppASD, classical Heisenberg Monte Carlo temperature scan with the model's ground state (6 spins and 54 couplings per cell, supercells of some thousands of spins): 29 s on 16 vCPUs (AMD EPYC).", "Together these used 62 vCPU-hours."]}}